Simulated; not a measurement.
{"formula": "Cs2Mn(SO4)2·6H2O", "space_group": "P2_1/c", "property": "band gap and magnetic moments under pressure", "method": {"name": "r²SCAN+U (U = 1.7 eV on Mn), from cells of slightly less and more volume with the shape and atoms relaxed, at 0 K", "program": "dft", "known_error": "In our tests of r²SCAN on nine mostly stiff crystals without moments, the gap's dE/d ln V was on average 1.0 eV from the measured one and its dE/dP 7 meV per GPa, though a soft crystal's error per GPa can be many times that, and those tests say nothing of a magnet's slopes."}, "notes": ["The remaining notes are on the crystal's structure and ground state.", "In our tests on oxides of divalent Mn or Ni, the gap in r²SCAN with a U was mostly too narrow, by up to 1.8 eV.", "r²SCAN+U can choose the wrong magnetic order, or give one to a crystal that really has none."], "caution": "Some of these results are doubtful; see the notes after them.", "structure": {"cell": {"a": 6.389, "b": 12.954, "c": 9.385, "beta": 107.09}, "sites": [["Cs", "4e", 0.3546, 0.1439, 0.6327], ["Mn", "2a", 0, 0, 0], ["H", "4e", 0.025, 0.6869, 0.6576], ["H", "4e", 0.0796, 0.6012, 0.7814], ["H", "4e", 0.0897, 0.1314, 0.2425], ["H", "4e", 0.3209, 0.1026, 0.2188], ["H", "4e", 0.3182, 0.6439, 0.5206], ["H", "4e", 0.3444, 0.5659, 0.4015], ["S", "4e", 0.2615, 0.6442, 0.1023], ["O", "4e", 0.0008, 0.1139, 0.8237], ["O", "4e", 0.0614, 0.681, 0.1374], ["O", "4e", 0.1647, 0.1148, 0.1682], ["O", "4e", 0.2012, 0.5783, 0.968], ["O", "4e", 0.3041, 0.5702, 0.4944], ["O", "4e", 0.3983, 0.5825, 0.2299], ["O", "4e", 0.3917, 0.7339, 0.0797]], "relaxed_in": "r²SCAN+U (U = 1.7 eV on Mn)", "starting_structure": "a measured one from the Crystallography Open Database"}, "values": {"gap_slope_with_pressure_meV_per_GPa": -1.1, "gap_slope_with_log_volume_eV": 0.03, "least_direct_gap_slope_with_log_volume_eV": -0.09, "log_moment_slope_with_log_volume": 0.0, "hydrostatic_bulk_modulus_GPa": 24.9}, "ground_state": {"method": "r²SCAN+U", "program": "dft", "energy_above_hull_meV_per_atom": 0, "band_gap_eV": 4.32, "magnetic_order": "ferromagnetic", "kind_of_order_is_decided_in_this_method": false}, "notes_on_the_results": {"notes": ["With 2% less and more volume (steps of 0.02 in ln V), and the shape and atoms relaxed, in the same magnetic order, the pressure changes by +0.52 and −0.47 GPa, which is a bulk modulus of 24.9 GPa. Each 1% of volume changes a by 0.31%, b by 0.33% and c by 0.29%, and the angles too.", "The r²SCAN+U gap changes by +1 meV when squeezed and by +2 meV when stretched, so dE/d ln V is 0.03 eV and dE/dP is −1.1 meV per GPa. The two sides differ, so that slope is rough.", "The least direct gap changes by +3 meV when squeezed and by −1 meV when stretched, so its dE/d ln V is −0.09 eV and its dE/dP is 3.6 meV per GPa. The two sides differ, so that slope is rough.", "The integral of the spin density's size, which is 0.16 μB per atom, changes by 0.00% when squeezed and by 0.00% when stretched, so d ln m/d ln V is 0.00. The net moment doesn't change.", "A slope of under 1 eV in the volume is within the method's error, so even its sign is unsure.", "The remaining notes are on the crystal's structure and ground state.", "The magnetic order is undecided, since the lowest states are too close to rank with confidence.", "The gap depends on the order: in r²SCAN+U and on the same k-points, another state, with opposed spins and no net moment, has a gap that is 0.07 eV wider."]}, "run_times": {"this_property": ["r²SCAN+U relaxation in a fixed cell, 9 runs (62 atoms, 63 k-points, spin-polarised): from 69 s (2 steps) to 2.6 min (6 steps) on 16 vCPUs (AMD EPYC), summing to 16 min.", "r²SCAN+U single point with band energies, 3 runs (62 atoms, 63 k-points, bands at 35 k-points, spin-polarised): 67 to 71 s each on 16 vCPUs (AMD EPYC), summing to 3.5 min.", "Together these used 5.2 vCPU-hours."]}}